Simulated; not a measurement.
{"formula": "MnPdSi", "space_group": "Pnma", "property": "plasma frequency and Fermi velocity", "method": {"name": "r²SCAN", "program": "The DFT code and BoltzTraP2 26.3.1", "known_error": "In our tests on 28 metals, its plasma frequencies missed the measured ones by 13% in the median and were mostly too high, most of all in the magnets Fe and FeSn, at 1.7 and 2.6 times the measured."}, "notes": ["BoltzTraP2 interpolated the bands from 525 irreducible k-points. The sums over the Fermi surface are at 300 K, without spin–orbit coupling. The plasma frequency is Drude's, unscreened. All electrons are taken to have one mean free path λ, which isn't calculated. Correlations that make electrons heavier are left out.", "These are the figures of the magnetic order that is given, and can change much with that order.", "The remaining notes are on the crystal's structure and ground state.", "r²SCAN can give a metal moments that are too large, or that the real one lacks, and can choose the wrong order.", "r²SCAN's large moments on Mn made several metals' volumes over 5% too large in our tests."], "values": {"plasma_frequency_eV": 3.34, "rms_fermi_velocity_1e5_m_per_s": 4.42, "resistivity_times_mean_free_path_1e-16_ohm_m2": 23.3, "lowest_plasma_frequency_eV": 3.25, "highest_plasma_frequency_eV": 3.46, "resistivity_times_mean_free_path_along_best_axis_1e-16_ohm_m2": 21.5, "resistivity_times_mean_free_path_along_worst_axis_1e-16_ohm_m2": 24.9, "spin_polarisation_of_current_percent": 55}, "structure": {"cell": {"a": 6.228, "b": 3.709, "c": 7.344}, "sites": [["Mn", "4c", 0.0311, 0.25, 0.169], ["Pd", "4c", 0.1493, 0.25, 0.5651], ["Si", "4c", 0.2542, 0.25, 0.8727]], "relaxed_in": "r²SCAN", "starting_structure": "a calculated one from the Alexandria database"}, "ground_state": {"method": "r²SCAN", "program": "dft", "energy_above_hull_meV_per_atom": 10, "magnetic_order": "ferromagnetic"}, "notes_on_the_results": {"notes": ["The plasma frequency is 3.46 eV along a, 3.31 along c and 3.25 along b, with a root mean square of 3.34.", "The resistivity times λ is 21.5 × 10⁻¹⁶ Ω m² along a, 23.7 along b and 24.9 along c, with a harmonic mean of 23.3.", "The mean plasma frequency is 2.94 eV for the majority spin and 1.58 eV for the minority spin, which add in squares. In these sums the two spins have 0.13 and 0.18 states per eV and atom, with root-mean-square velocities of 5.96 and 2.77 × 10⁵ m/s. With one relaxation time, the current's spin polarisation is 55%, in favour of the majority spin."]}, "run_times": {"this_property": ["r²SCAN single point with band energies, 6 runs (12 atoms, 500 k-points, spin-polarised): from 22 s (bands at 90 k-points) to 37 s (bands at 320 k-points) on 16 vCPUs (AMD EPYC), summing to 3.0 min.", "BoltzTraP2, band interpolation and Boltzmann transport, 3 runs (12 atoms): from 8 s (14 bands, 525 irreducible k-points) to 10 s (14 bands, 216 irreducible k-points) on 4 vCPUs (Intel Xeon), summing to 27 s.", "Together these used 51 vCPU-minutes."]}}